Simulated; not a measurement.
{"material": "amorphous SiO₂/largely crystalline HfO₂ with an oxide layer of 75% Ba and 25% Nb", "family": "dipole layers between amorphous silica and largely crystalline hafnia", "design": {"dopant": "Nb", "codopant": "Ba", "share": 75}, "added_cations_1e14_per_cm2": {"Ba": 5.44, "Nb": 1.81}, "method": "Learned potentials made this structure. NEP89 quenched the two films, and PET-MAD relaxed them, and then, with every mass set to 25 u, melted the middle of the stack at 5000 K, held it at 3200 K for 4.5 ps, cooled it to 1400 K in 9 ps and then to 100 K, and relaxed it. r²SCAN at 500 eV (PAW, Γ point, dipole correction) then relaxed it for up to 12 steps, towards 0.12 eV/Å. Atoms tagged 0 stayed where the potentials put them, and those tagged 2 moved as one body. The undoped stacks' and crystalline oxides' values were calculated beforehand in the DFT code, with the same PAW files. A threshold shift is the vacuum step of a blank, which is the same stack with a layer of HfO₂, less this stack's.", "check_against_measurements": "This method missed its check: for six elements, differences between mean shifts were 0.32 V off, where 0.25 was allowed and predicting no change gives 0.44. That supports a large change's direction, and not its size. The other quantities are unchecked. No measured shift was compared for Ba. No measured shift was compared for Nb.", "limits": "There is no silicon channel, gate metal or fixed charge, and the layer was put at the interface by hand. The potentials have no explicit long-range electrostatics. PET-MAD's energies favour large dipoles more than r²SCAN's do, so it probably exaggerates differences between layers. The slab's free faces can set its gap. The melt's height is fixed by an assumed volume for each oxide, which the added thickness mostly repeats.", "note": "This is one small glass. Its step scatters from glass to glass by 0.6 to 1.2 V, depending on the layer, so only the mean of many is a prediction. A state's shares are as the DFT code divides it among the atoms, and another division would give other shares.", "zero_of_the_shifts": "The blank only adds HfO₂ to HfO₂, which should shift nothing, yet its vacuum step lies 0.26 ± 0.05 V from that of the stack with no layer, for an unknown cause. So the zero of these shifts is unsure by about that much, and those from the blank were mostly more negative than the measured ones.", "threshold_shift_of_all_cells_V": {"mean": -1.18, "standard_error": 0.075, "cells": 127, "mean_from_the_stack_with_no_layer": -0.92}, "r2SCAN": {"vacuum_step_hafnia_less_silica_eV": -0.737, "slab_gap_eV": 4.181, "highest_filled_state_shares": {"Si": 0.0, "O": 0.96, "Hf": 0.04, "Ba": 0.0, "Nb": 0.0}, "lowest_empty_state_shares": {"Si": 0.0, "O": 0.35, "Hf": 0.09, "Ba": 0.02, "Nb": 0.54}, "threshold_shift_V": -0.807, "largest_force_left_eV_per_angstrom": 0.102, "dopants": {"Ba": {"effective_coordination_number": 5.67, "oxygen_bond_angstrom": 2.721, "share_of_its_oxygens_on_Si": 0.48, "share_of_its_oxygens_on_Hf": 0.44}, "Nb": {"effective_coordination_number": 4.05, "oxygen_bond_angstrom": 1.875, "share_of_its_oxygens_on_Si": 0.12, "share_of_its_oxygens_on_Hf": 0.5}}, "Si_O_Si_bridges": 44, "oxygens_on_one_Si": 8, "O_O_bonds": 0}, "structure_from_the_learned_potentials": {"cell_angstrom": [10.5, 10.5, 30.0], "elements": "Si O Si Si Si O O O O Si O O Si O O O O O Si O O Si O O Si Si O Si O Si O O O O Si O O Si O Si O O O Si Si O Si Si Si O Si O O O Si O O O O O O O O Si O O O O O Si O O Hf O Hf O O O O O O Hf O O O Hf Hf O Hf O O Hf Hf Hf O O Hf O Hf O O Hf Hf Hf O Hf O O O Hf O O Hf Hf Hf O O O O O O Hf O O Hf O O O O O O O O O O Hf O O Hf Hf O O O O Ba O O O Ba O Ba O Ba O O Nb O O O Ba Ba Nb O", "tags": "0000100111000100000111001101100111011011100001101100001110011011110010002212121222122121222221112111211221222211221221211221112222211111121111111111111111111111111", "positions_angstrom": [[8.664, 9.329, 6.411], [10.185, 8.838, 6.35], [7.684, 6.596, 6.264], [7.259, 2.282, 8.69], [8.929, 8.586, 11.402], [2.057, 10.131, 6.332], [5.978, 1.662, 7.896], [2.706, 5.6, 11.55], [1.657, 1.394, 17.008], [2.84, 2.394, 9.247], [9.453, 3.037, 5.417], [3.985, 9.291, 7.807], [4.941, 5.082, 6.437], [10.18, 0.107, 9.318], [10.035, 4.465, 7.666], [1.264, 8.725, 8.396], [8.048, 9.364, 7.931], [1.68, 3.224, 8.463], [7.469, 8.053, 8.73], [3.51, 10.339, 12.482], [3.564, 7.325, 9.659], [2.32, 0.558, 11.647], [6.226, 5.941, 5.921], [8.746, 0.332, 5.801], [5.272, 4.438, 9.396], [3.92, 6.52, 11.033], [8.416, 2.32, 7.575], [9.207, 0.859, 10.386], [4.153, 3.289, 9.494], [5.539, 1.998, 6.35], [4.389, 0.881, 6.08], [0.318, 6.095, 12.571], [4.233, 7.696, 12.14], [7.763, 1.328, 9.866], [3.386, 0.126, 7.121], [2.567, 1.861, 10.752], [0.564, 4.966, 10.128], [2.026, 5.938, 6.285], [8.87, 10.244, 11.531], [4.768, 9.312, 12.01], [6.747, 3.711, 9.336], [6.88, 1.986, 5.428], [7.811, 8.13, 5.663], [4.512, 8.522, 9.108], [0.859, 4.606, 8.58], [10.02, 2.114, 10.956], [0.121, 2.293, 12.49], [1.22, 8.806, 6.774], [1.147, 5.092, 11.672], [5.168, 5.481, 10.666], [9.922, 4.499, 6.037], [8.8, 5.603, 5.642], [1.813, 5.718, 7.885], [5.887, 7.891, 8.59], [2.977, 7.737, 16.301], [1.064, 3.618, 12.38], [6.009, 9.668, 12.886], [4.932, 5.23, 8.041], [3.539, 5.602, 5.819], [1.837, 9.836, 10.697], [1.147, 0.972, 12.707], [0.9, 5.006, 5.521], [4.843, 9.51, 10.368], [0.654, 9.36, 9.712], [7.833, 8.05, 10.307], [10.352, 8.291, 10.625], [4.967, 3.49, 6.126], [1.839, 7.519, 6.032], [8.876, 8.041, 12.875], [8.409, 1.913, 6.003], [7.998, 6.759, 7.878], [3.024, 1.074, 8.365], [6.155, 5.232, 23.057], [7.267, 3.482, 22.767], [4.461, 10.488, 20.452], [9.988, 10.48, 22.569], [2.975, 7.774, 17.947], [7.597, 1.733, 24.581], [8.607, 1.802, 20.642], [4.788, 1.729, 24.533], [9.987, 3.475, 22.565], [3.491, 10.479, 24.156], [3.349, 1.725, 20.756], [2.019, 10.478, 22.764], [7.268, 10.484, 22.767], [10.416, 0.534, 16.957], [0.903, 1.729, 23.046], [5.737, 6.945, 18.872], [0.905, 8.729, 23.048], [2.347, 8.73, 24.578], [2.346, 1.732, 24.572], [8.743, 3.479, 24.154], [0.905, 5.228, 23.047], [9.892, 3.522, 20.427], [10.181, 9.61, 15.698], [7.008, 6.737, 14.87], [6.156, 8.733, 23.055], [5.898, 8.781, 20.829], [9.777, 6.928, 20.416], [5.884, 5.29, 20.937], [4.739, 10.482, 22.573], [4.529, 6.927, 20.491], [1.836, 8.789, 19.272], [8.742, 10.482, 24.156], [7.599, 5.23, 24.583], [1.922, 1.748, 19.17], [10.041, 1.73, 24.525], [4.789, 5.231, 24.531], [2.017, 6.979, 22.765], [6.153, 1.732, 23.056], [6.892, 8.489, 17.023], [0.502, 3.204, 18.831], [3.491, 6.978, 24.157], [3.489, 3.479, 24.156], [9.669, 10.481, 20.488], [9.986, 6.978, 22.565], [4.789, 8.729, 24.528], [3.346, 8.597, 20.603], [2.346, 5.229, 24.577], [8.977, 4.655, 15.506], [5.894, 1.626, 20.941], [8.745, 6.98, 24.156], [7.599, 8.736, 24.582], [0.644, 1.655, 20.894], [4.361, 3.505, 20.387], [3.039, 10.475, 18.914], [4.738, 6.98, 22.572], [10.041, 5.228, 24.522], [4.738, 3.48, 22.573], [2.018, 3.481, 22.76], [10.041, 8.725, 24.524], [8.32, 0.023, 18.799], [0.618, 8.775, 20.945], [8.598, 5.126, 20.526], [3.307, 3.072, 18.645], [7.134, 8.761, 19.146], [0.55, 5.232, 20.904], [7.267, 6.983, 22.772], [7.098, 1.718, 19.332], [7.068, 5.222, 19.232], [6.546, 2.684, 15.796], [8.604, 8.742, 20.621], [5.897, 3.436, 19.105], [0.451, 10.369, 18.853], [1.307, 8.342, 13.546], [1.648, 6.95, 15.81], [8.293, 6.988, 18.881], [3.158, 9.149, 15.588], [1.991, 5.13, 17.949], [6.896, 5.249, 17.142], [7.997, 0.11, 14.115], [9.41, 2.3, 13.494], [4.144, 0.766, 16.525], [4.293, 6.738, 16.034], [9.032, 1.803, 16.437], [6.145, 6.866, 16.41], [8.256, 3.431, 18.516], [0.482, 7.265, 18.827], [5.773, 0.109, 18.854], [9.586, 7.182, 16.48], [8.423, 5.36, 13.06], [8.033, 3.435, 16.492], [3.42, 5.329, 20.168]]}, "structure_after_r2SCAN": {"cell_angstrom": [10.5, 10.5, 30.0], "elements": "Si O Si Si Si O O O O Si O O Si O O O O O Si O O Si O O Si Si O Si O Si O O O O Si O O Si O Si O O O Si Si O Si Si Si O Si O O O Si O O O O O O O O Si O O O O O Si O O Hf O Hf O O O O O O Hf O O O Hf Hf O Hf O O Hf Hf Hf O O Hf O Hf O O Hf Hf Hf O Hf O O O Hf O O Hf Hf Hf O O O O O O Hf O O Hf O O O O O O O O O O Hf O O Hf Hf O O O O Ba O O O Ba O Ba O Ba O O Nb O O O Ba Ba Nb O", "tags": "0000100111000100000111001101100111011011100001101100001110011011110010002212121222122121222221112111211221222211221221211221112222211111121111111111111111111111111", "positions_angstrom": [[8.664, 9.329, 6.411], [10.185, 8.838, 6.35], [7.684, 6.596, 6.264], [7.259, 2.282, 8.69], [8.907, 8.537, 11.389], [2.057, 10.131, 6.332], [5.978, 1.662, 7.896], [2.667, 5.606, 11.514], [1.517, 0.861, 16.82], [2.83, 2.382, 9.26], [9.453, 3.037, 5.417], [3.985, 9.291, 7.807], [4.941, 5.082, 6.437], [10.109, 0.028, 9.233], [10.035, 4.465, 7.666], [1.264, 8.725, 8.396], [8.048, 9.364, 7.931], [1.68, 3.224, 8.463], [7.469, 8.053, 8.73], [3.412, 10.277, 12.498], [3.561, 7.318, 9.639], [2.252, 0.543, 11.664], [6.226, 5.941, 5.921], [8.746, 0.332, 5.801], [5.258, 4.428, 9.392], [3.898, 6.508, 11.014], [8.416, 2.32, 7.575], [9.209, 0.815, 10.331], [4.145, 3.277, 9.489], [5.539, 1.998, 6.35], [4.389, 0.881, 6.08], [0.248, 6.048, 12.547], [4.205, 7.67, 12.126], [7.759, 1.338, 9.876], [3.386, 0.126, 7.121], [2.583, 1.825, 10.761], [0.524, 4.977, 10.108], [2.026, 5.938, 6.285], [8.891, 10.206, 11.489], [4.69, 9.284, 12.013], [6.74, 3.711, 9.331], [6.88, 1.986, 5.428], [7.811, 8.13, 5.663], [4.512, 8.522, 9.108], [0.859, 4.606, 8.58], [10.119, 2.038, 10.818], [0.094, 2.305, 12.382], [1.22, 8.806, 6.774], [1.117, 5.094, 11.645], [5.141, 5.464, 10.66], [9.922, 4.499, 6.037], [8.8, 5.603, 5.642], [1.813, 5.718, 7.885], [5.887, 7.891, 8.59], [2.899, 7.25, 16.125], [1.067, 3.604, 12.304], [5.912, 9.663, 12.901], [4.932, 5.23, 8.041], [3.539, 5.602, 5.819], [1.721, 9.846, 10.718], [1.101, 1.008, 12.727], [0.9, 5.006, 5.521], [4.787, 9.511, 10.376], [0.597, 9.32, 9.697], [7.79, 8.042, 10.306], [10.307, 8.219, 10.576], [4.967, 3.49, 6.126], [1.839, 7.519, 6.032], [8.824, 7.993, 12.853], [8.409, 1.913, 6.003], [7.998, 6.759, 7.878], [3.024, 1.074, 8.365], [6.027, 4.722, 22.796], [7.138, 2.972, 22.505], [4.383, 9.99, 20.196], [9.86, 9.97, 22.308], [2.921, 7.239, 17.773], [7.469, 1.223, 24.319], [8.489, 1.3, 20.385], [4.66, 1.22, 24.271], [9.859, 2.965, 22.304], [3.362, 9.969, 23.894], [3.251, 1.225, 20.513], [1.89, 9.969, 22.502], [7.14, 9.974, 22.506], [10.205, 0.143, 16.866], [0.775, 1.219, 22.785], [5.647, 6.469, 18.604], [0.777, 8.22, 22.787], [2.218, 8.22, 24.317], [2.218, 1.222, 24.311], [8.615, 2.97, 23.892], [0.777, 4.718, 22.786], [9.772, 3.028, 20.173], [10.053, 9.308, 15.523], [6.836, 6.275, 14.622], [6.028, 8.224, 22.794], [5.786, 8.274, 20.555], [9.67, 6.438, 20.149], [5.758, 4.792, 20.666], [4.611, 9.972, 22.311], [4.408, 6.432, 20.217], [1.753, 8.287, 19.052], [8.614, 9.972, 23.894], [7.471, 4.721, 24.322], [1.832, 1.234, 18.948], [9.912, 1.22, 24.264], [4.661, 4.721, 24.27], [1.889, 6.47, 22.504], [6.024, 1.223, 22.795], [6.788, 8.005, 16.774], [0.375, 2.655, 18.575], [3.363, 6.469, 23.896], [3.36, 2.97, 23.894], [9.581, 10.0, 20.237], [9.858, 6.468, 22.304], [4.661, 8.219, 24.267], [3.232, 8.102, 20.396], [2.218, 4.719, 24.316], [8.973, 4.394, 15.356], [5.792, 1.129, 20.668], [8.617, 6.47, 23.895], [7.471, 8.226, 24.321], [0.532, 1.163, 20.655], [4.257, 3.009, 20.12], [2.986, 9.966, 18.667], [4.61, 6.47, 22.311], [9.913, 4.718, 24.261], [4.61, 2.97, 22.312], [1.89, 2.971, 22.499], [9.913, 8.215, 24.263], [8.334, -0.391, 18.408], [0.493, 8.249, 20.697], [8.476, 4.628, 20.281], [3.2, 2.569, 18.388], [7.018, 8.277, 18.863], [0.435, 4.724, 20.62], [7.139, 6.473, 22.511], [7.011, 1.245, 19.06], [6.961, 4.739, 18.98], [6.613, 2.331, 15.346], [8.482, 8.297, 20.307], [5.793, 2.937, 18.834], [0.416, 9.87, 18.68], [1.195, 8.26, 13.531], [1.515, 6.587, 15.629], [8.195, 6.488, 18.63], [3.144, 8.675, 15.448], [1.826, 4.624, 17.687], [6.769, 4.774, 16.888], [7.929, 0.122, 14.012], [9.28, 2.404, 13.237], [3.993, 0.358, 16.255], [4.153, 6.202, 15.806], [9.045, 1.521, 16.112], [6.005, 6.39, 16.177], [8.157, 2.971, 18.252], [0.383, 6.78, 18.577], [5.744, -0.393, 18.603], [9.465, 6.858, 16.225], [8.363, 5.117, 12.871], [7.995, 3.109, 16.213], [3.31, 4.83, 19.892]]}, "run_times": ["melt and quench of 2 cells with the learned potential PET-MAD, 64 runs (163 atoms): 2,901 to 10,385 s each on 4 vCPUs (AMD EPYC, Intel Xeon).", "r²SCAN relaxation, 127 runs (163 atoms): 127 to 1,508 s each on 16 vCPUs (AMD EPYC, Intel Xeon).", "HSE06 single point, 4 runs (163 atoms): 476 to 915 s each on 16 vCPUs (AMD EPYC, Intel Xeon)."]}